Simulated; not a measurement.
{"formula": "KEu(SO4)2", "space_group": "P-1", "property": "orbital make-up of the electronic states", "method": {"name": "r²SCAN, with Löwdin's projections of the states", "program": "our DFT code", "known_error": "In our tests on 61 crystals, our DFT code and VASP agreed within 0.05 eV on a centre and 1 point on a share nine times in ten, but another choice of orbitals often changes a share by 10 to 60% of itself, and typically moves a centre by 0.1 eV, or by 0.3 for an early metal's d and 0.7 for a metal's p."}, "notes": ["Our DFT code projects the states on free atoms' orbitals, made orthogonal by Löwdin's method, and our own script averages over energy, so counts and shares are approximate.", "A shell's centre is the mean energy of the middle 80% of its filled states, over all its element's atoms, and its marks are the means around their 10% and 90% points. Its count includes its share of the bonds, so a formally empty shell has one too.", "What a shell has below the lowest energy that is counted, as in the 2s bands of N, O and F, is left out, so its count can be short.", "Energies are from the valence-band top, and states are counted down to −12 eV, or −17 for K 3p. A shell may have gaps between its marks, so its centre is a mean and needn't be a level. Weight in a distant band can pull a mark far out, and the centre too.", "The shares of the highest filled and the lowest empty state are means over any states that are degenerate with them. Those within 0.3 eV can differ, since a flatter band nearby can outweigh that state.", "The rest of the states lies in shells that aren't named, such as most elements' outer s, or in no orbital, as between the atoms. Most metals' empty p shells aren't projected on, so their neighbours' counts and shares take in part of that weight.", "The d shell of Eu is wide enough to take in part of the neighbours' states, so its weight in the filled states can be too high.", "These states are calculated without spin–orbit coupling, which would split Eu 4f.", "The remaining notes are on the crystal's structure and ground state.", "r²SCAN puts Eu's filled 4f levels too high, which narrows the gap of a compound of divalent Eu or closes it, and its volume can be 5% too small. It also binds trivalent Eu too weakly, by about 0.6 eV for each Eu atom beyond its usual error, in our test against measurement.", "Beside the open 4f shell of trivalent Ce, Eu or Yb, the gap in r²SCAN usually opens at the 4f levels, and was 4 to 8 times too narrow in our tests on five oxides.", "r²SCAN can choose the wrong magnetic order, or give one to a crystal that really has none."], "caution": "The crystal's structure or ground state is in some doubt; see the notes after the results.", "values": {"filled_shells": {"K 3p": {"electrons_per_atom": 6.0, "centre_eV": -10.91, "lower_mark_eV": -11.0, "upper_mark_eV": -10.9}, "Eu 5d": {"electrons_per_atom": 1.1, "centre_eV": -4.28, "lower_mark_eV": -8.1, "upper_mark_eV": -1.0}, "Eu 4f": {"electrons_per_atom": 6.2, "centre_eV": -0.93, "lower_mark_eV": -1.6, "upper_mark_eV": -0.3}, "S 3p": {"electrons_per_atom": 1.2, "centre_eV": -6.13, "lower_mark_eV": -6.5, "upper_mark_eV": -4.4}, "O 2p": {"electrons_per_atom": 4.8, "centre_eV": -2.79, "lower_mark_eV": -6.6, "upper_mark_eV": -0.4}}, "shares_within_0.3_eV_of_the_valence_band_top_percent": {"O 2p": 82, "Eu 4f": 16, "the rest": 1}, "shares_within_0.3_eV_of_the_conduction_band_bottom_percent": {"Eu 4f": 83, "O 2p": 15, "the rest": 1}, "shares_of_the_highest_filled_state_percent": {"O 2p": 82, "Eu 4f": 17, "the rest": 1}, "shares_of_the_lowest_empty_state_percent": {"Eu 4f": 92, "O 2p": 7, "the rest": 1}, "other_spins_edge_below_the_valence_band_top_eV": 0.05, "other_spins_edge_above_the_conduction_band_bottom_eV": 4.01, "top_and_bottom_have_opposite_spins": false}, "structure": {"cell": {"a": 5.477, "b": 6.883, "c": 8.833, "alpha": 97.54, "beta": 93.21, "gamma": 89.12}, "sites": [["K", "2i", 0.2539, 0.3332, 0.2995], ["Eu", "2i", 0.2077, 0.196, 0.7751], ["S", "2i", 0.2573, 0.8176, 0.4379], ["S", "2i", 0.2609, 0.7233, 0.947], ["O", "2i", 0.0462, 0.6821, 0.432], ["O", "2i", 0.1077, 0.6787, 0.0703], ["O", "2i", 0.1807, 0.9618, 0.3335], ["O", "2i", 0.1705, 0.9044, 0.8905], ["O", "2i", 0.2477, 0.5609, 0.8197], ["O", "2i", 0.3145, 0.9116, 0.5942], ["O", "2i", 0.4747, 0.7042, 0.3823], ["O", "2i", 0.4816, 0.2514, 0.9933]], "relaxed_in": "r²SCAN", "starting_structure": "a guess, made by putting other elements into another crystal's structure, and relaxing or resizing it with learned potentials"}, "ground_state": {"method": "r²SCAN", "program": "our DFT code", "energy_above_hull_meV_per_atom": 0, "magnetic_order": "ferromagnetic", "kind_of_order_is_decided_in_this_method": false}, "notes_on_the_results": {"notes": ["The highest energy at which K 3p holds most of the states is −10.86 eV, and the next band begins 1.50 eV above that.", "The remaining notes are on the crystal's structure and ground state.", "Its Eu has a moment of about 6 μB, which marks it as trivalent, or nearly so. The real trivalent ion has no moment in its ground state, since its orbital moment, which is left out here, cancels its spin. r²SCAN also puts its one empty majority-spin 4f level at or just above the Fermi level, which closes any real gap or makes it far too narrow.", "The magnetic order is undecided, since the lowest states are too close to rank with confidence."]}, "run_times": {"this_property": ["Our DFT code, r²SCAN single point with density of states (24 atoms, 120 k-points, 560-point k-mesh for the density of states, spin-polarised): 1.9 min on 16 vCPUs (AMD EPYC)."]}}